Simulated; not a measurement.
{"formula": "Sr2CuO2(CO3)", "space_group": "I4/m", "property": "refractive index and optical absorption", "method": {"name": "r²SCAN by independent particles, moved to HSE06's gap, without excitons, local fields, phonons or spin–orbit coupling", "program": "dft", "known_error": "We have no test on magnets, and in our tests on 54 other crystals with direct gaps over 1.2 eV, it missed the refractive index measured below the gap by 3% on average."}, "notes": ["The onsets share the error of HSE06's gap. In our tests on nine magnetic oxides of copper, HSE06's gap was always wider than the measured one, by 1.4 eV on average.", "The remaining notes are on the crystal's structure and ground state.", "r²SCAN can choose the wrong magnetic order, or give one to a crystal that really has none."], "caution": "Some of these results are doubtful; see the notes after them.", "structure": {"cell": {"a": 7.788, "c": 15.051}, "sites": [["Sr", "4e", 0, 0, 0.1284], ["Sr", "4e", 0, 0, 0.3518], ["Sr", "8g", 0, 0.5, 0.1356], ["Cu", "8f", 0.25, 0.25, 0.25], ["C", "8h", 0.2447, 0.2642, 0], ["O", "8h", 0.0783, 0.266, 0], ["O", "16i", 0.0001, 0.2499, 0.2397], ["O", "16i", 0.1744, 0.2367, 0.4258]], "relaxed_in": "r²SCAN", "starting_structure": "a calculated one from the Materials Project"}, "values": {"refractive_index_at_long_wavelengths": 1.94, "electronic_permittivity": 3.78, "refractive_index_at_589_nm": 2.05, "refractive_index_at_589_nm_by_polarisation": {"across c": 2.17, "along c": 1.78}, "birefringence_at_long_wavelengths": 0.27, "birefringence_at_589_nm": 0.395, "abbe_number": 9.4, "onset_of_direct_absorption_at_1_per_μm_eV": 3.4, "onset_above_band_gap_eV": 0.64, "onset_of_direct_absorption_at_10_per_μm_eV": 3.43, "direct_absorption_at_589_nm_per_μm": 0, "efficiency_of_an_ideal_solar_cell_0.5_μm_thick_by_direct_absorption_percent": 1.3}, "ground_state": {"method": "r²SCAN", "program": "dft", "energy_above_hull_meV_per_atom": 23, "magnetic_order": "antiferromagnetic"}, "notes_on_the_results": {"notes": ["Every transition is moved up by 2.15 eV, which makes the least direct gap 3.40 eV, as in HSE06. The band gap in HSE06 is 2.76 eV, and without phonons nothing is absorbed between the two.", "The transition across r²SCAN's least direct gap, at Γ, is forbidden or nearly so: its Kane energy 2|p|²/m is under 0.01 eV. The first transition at that point whose mean Kane energy is 1 eV or more lies 2.81 eV higher. But absorption is strong just above that gap, so the transition across the least direct gap doesn't describe the edge.", "Some polarisation reaches 1 per μm at 3.40 eV, and at 4.54 eV all of them do, a spread of 1.14 eV. By axis, it is first reached at 3.40 eV across c and 4.54 eV along c.", "Up to 10 eV, the mean ε₂, smoothed, has peaks of 8.4 at 3.6 eV, 1.3 at 4.6 eV and 0.87 at 5.3 eV.", "Sunlight (AM1.5G) offers 3.4 mA/cm² above the band gap of 2.76 eV, of which a film 500 nm thick on a mirror, with no reflection at its front, absorbs 0.6 by direct transitions. With only the radiative loss of a perfect absorber with that gap, a film's efficiency would be 1.3%. With so indirect a gap a real film also absorbs with a phonon's help, as silicon does, and could be far more efficient. That is as uncertain as the absorption near the edge.", "The shift exceeds the gap that it corrects, so the strength of the absorption near the edge is uncertain. Where that absorption is strong, the index is uncertain too, even at long wavelengths. In a magnet one shift for all transitions is crude, and those within an ion's own shell, which colour many such crystals, are missing. Local fields, which are strong in a molecule or a molecular ion, would lower the index most along its bonds, and can halve the birefringence, though they hardly changed a carbonate's.", "The remaining notes are on the crystal's structure and ground state.", "The crystal's relaxation began in space group I-4 with 36 atoms in the primitive cell, and ended within 0.03 Å of the higher symmetry of space group I4/m.", "Without a U, the gap in r²SCAN of a compound with moments on an open d shell can be several times too narrow."]}, "run_times": {"this_property": ["HSE06 single point with band energies (36 atoms, 16 k-points, bands at 1 k-point, spin-polarised): 2.0 min on 16 vCPUs (AMD EPYC).", "r²SCAN single point with independent-particle optics, 2 runs (36 atoms, 5×5×5 k-mesh, spin-polarised): 2.3 min (1 k-point for the optics, 86 empty bands) and 53 min (141 empty bands) on 16 vCPUs (AMD EPYC).", "Together these used 15 vCPU-hours."]}}